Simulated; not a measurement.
{"formula": "Eu2O2S", "space_group": "P-3m1", "property": "plasma frequency and Fermi velocity", "method": {"name": "r²SCAN", "program": "The DFT code and BoltzTraP2 26.3.1", "known_error": "In our tests on 28 metals, its plasma frequencies missed the measured ones by 13% in the median and were mostly too high, most of all in the magnets Fe and FeSn, at 1.7 and 2.6 times the measured."}, "notes": ["BoltzTraP2 interpolated the bands from 724 irreducible k-points. The sums over the Fermi surface are at 300 K, without spin–orbit coupling. The plasma frequency is Drude's, unscreened. All electrons are taken to have one mean free path λ, which isn't calculated. Correlations that make electrons heavier are left out.", "r²SCAN puts europium's filled 4f states too high, so the real crystal may be a semiconductor, with no Fermi surface.", "These are the figures of the magnetic order that is given, and can change much with that order.", "The remaining notes are on the crystal's structure and ground state.", "r²SCAN can make the volume of a compound of divalent Eu 5% too small. It also binds trivalent Eu too weakly, by about 0.6 eV for each Eu atom beyond its usual error, in our test against measurement.", "r²SCAN can choose the wrong magnetic order in a metal."], "caution": "The crystal's structure or ground state is in some doubt; see the notes after the results.", "structure": {"cell": {"a": 3.886, "c": 6.721}, "sites": [["Eu", "2d", "1/3", "2/3", 0.2817], ["O", "2d", "1/3", "2/3", 0.6293], ["S", "1a", 0, 0, 0]], "relaxed_in": "r²SCAN", "starting_structure": "a calculated one from the Materials Project"}, "values": {"plasma_frequency_eV": 0.99, "rms_fermi_velocity_1e5_m_per_s": 1.09, "resistivity_times_mean_free_path_1e-16_ohm_m2": 65.4, "lowest_plasma_frequency_eV": 0.78, "highest_plasma_frequency_eV": 1.07, "resistivity_times_mean_free_path_along_best_axis_1e-16_ohm_m2": 61.7, "resistivity_times_mean_free_path_along_worst_axis_1e-16_ohm_m2": 74.6, "spin_polarisation_of_current_percent": 100}, "ground_state": {"method": "r²SCAN", "program": "dft", "energy_above_hull_meV_per_atom": 0, "magnetic_order": "ferromagnetic"}, "notes_on_the_results": {"notes": ["The plasma frequency is 1.07 eV in the ab plane and 0.78 along c, with a root mean square of 0.99.", "The resistivity times λ is 61.7 × 10⁻¹⁶ Ω m² in the ab plane and 74.6 along c, with a harmonic mean of 65.4.", "The mean plasma frequency is 0.99 eV for the majority spin and 0.00 eV for the minority spin, which add in squares. In these sums the two spins have 0.55 and 0.00 states per eV and atom. With one relaxation time, the current's spin polarisation is 100%, in favour of the majority spin.", "The remaining notes are on the crystal's structure and ground state.", "Its Eu has a moment of about 6 μB, which marks it as trivalent, or nearly so. The real trivalent ion has no moment in its ground state, since its orbital moment, which is left out here, cancels its spin. r²SCAN also puts its one empty majority-spin 4f level at or just above the Fermi level, which closes any real gap or makes it far too narrow.", "r²SCAN puts europium's filled 4f states too high, which often closes a gap, and then makes its magnetic order unreliable. In that functional the crystal's electrons nearly fill whole bands, so the real one may well be a semiconductor."]}, "run_times": {"this_property": ["r²SCAN single point with band energies, 5 runs (5 atoms, 1,352 k-points, spin-polarised): from 11 s (bands at 101 k-points) to 19 s (bands at 724 k-points) on 16 vCPUs (AMD EPYC), summing to 72 s.", "BoltzTraP2, band interpolation and Boltzmann transport, 3 runs (5 atoms, 7 bands): from 4 s (294 irreducible k-points) to 7 s (724 irreducible k-points) on 4 vCPUs (Intel Xeon), summing to 16 s.", "Together these used 20 vCPU-minutes."]}}